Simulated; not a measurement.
{"material": "Fm-3m PrH₂(111) on P-6m2 TaN(11-20)", "family": "joints between two conductors", "design": {"substrate": "TaN P-6m2", "film": "PrH2", "fit": 1}, "method": "One abrupt interface between two stoichiometric slabs in vacuum, at 0 K, with the film strained to the substrate. Indices are on the axes of each space group's standard setting. Each crystal was relaxed beforehand in r²SCAN+rVV10 in VASP. The learned potential PET-MAD ranked its faces and endings, and with D3 chose the arrangement, and but for magnetic metals and some other magnets set the film's thinning and inner displacements and each slab's far face, which DFT holds as they are. r²SCAN+rVV10 in our DFT code (PAW, 480 eV, dipole correction) relaxed up to 6 Å on each side of the interface, and the same atoms of each slab alone, for up to three pairs of endings. The values are those of the pair with the highest work of separation less the cost of its two cuts, which is the potential's less what the bare slabs gain in DFT.", "check_against_measurements": {"summary": "The works were compared with published values for 30 pairs. The 6 pairs of solid elements, whose values rest on estimated surface energies, were 0.27 J/m² off (root mean square), but the 24 of a metal on a carbide, nitride or boride, mostly measured as liquid drops and then raised by 28% (the median by which the solid metals' calculated surface energies exceed their liquids' measured surface tensions), were 1.3 J/m² too high on average, and their differences hardly beat predicting none (1.15 against 1.26 J/m²). The work functions of 41 faces, nearly all of elements, were 0.31 eV off, and 0.11 eV too low on average. Works between other compounds, and the distance, are unchecked. About a fifth of the library was added after this comparison: most of its magnets, ordered alloys and semimetals, every crystal of over 24 atoms, and those with Pr, Nd or a noble gas.", "properties": {"work of separation": {"bar": "missed, with an error in a change of 1.18 J/m², against a bar of 0.45 and 1.44 for predicting no change", "least_change_taken_as_resolved": "1.45 J/m²"}, "contact potential": {"bar": "missed, with an error in a change of 0.41 eV, against a bar of 0.30 and 0.82 for predicting no change", "least_change_taken_as_resolved": "0.45 eV"}}}, "warnings": ["The 4f electrons of Pr are held in the core, as for a trivalent atom, by pslibrary's PAW files with an added f projector that was set by agreement with VASP.", "Nothing tests how far the two crystals would react in time, or whether this interface could be grown. Other faces, endings or oxygen contents can give very different values."], "caution": "Some of these results are doubtful; see the notes after them.", "substrate": {"formula": "TaN", "space_group": "P-6m2", "lattice_lengths_A": [2.931, 2.931, 2.881], "face": "(11-20)", "cells_in_the_ending": 1, "outer_planes_before_relaxing": "TaN, TaN at 1.5 Å, TaN at 2.9 Å", "on_the_relaxed_bare_face": "each element's outermost atom lies at a depth of 0.0 Å for Ta and 0.1 Å for N", "bare_work_function_eV": 4.68}, "film": {"formula": "PrH2", "space_group": "Fm-3m", "lattice_lengths_A": [5.542, 5.542, 5.542], "face": "(111)", "cells_in_the_ending": 1, "outer_planes_before_relaxing": "H, Pr at 0.8 Å, H at 1.6 Å", "on_the_relaxed_bare_face": "each element's outermost atom lies at a depth of 0.0 Å for H and 1.0 Å for Pr", "note": "The lattice lengths are the unstrained crystal's, and the bare levels the strained film's.", "bare_work_function_eV": 2.94}, "fit": "9 cells of PrH₂(111) on 8 of TaN(11-20), with [1-10] along [0001], in 117.0 Å² and 236 atoms; the film is strained by −0.3% and −2.0% in the plane and +0.7% along its normal", "values": {"work_of_separation_J_per_m2": 2.15, "shortest_distance_across_A": 1.96, "contact_potential_eV": -1.74}, "standard_errors": {}, "definitions": {"work_of_separation_J_per_m2": "The energy to part the interface into two relaxed slabs, with the film still strained.", "shortest_distance_across_A": "The shortest distance between an atom of the substrate and one of the film.", "contact_potential_eV": "The film's work function less the substrate's, on the bare faces that join."}, "search": ["the learned potential PET-MAD, with D3's dispersion, relaxed 32 placings, and has a work of separation of 2.48 J/m² for this one", "TaN ends, before relaxing and in one cell of its face, in TaN, TaN at 1.5 Å, TaN at 2.9 Å", "PrH₂ ends, before relaxing and in one cell of its face, in H, Pr at 0.8 Å, H at 1.6 Å", "the potential has no spin, and was given La in place of Pr"], "other_endings": [], "bonding": "shortest distance across 1.96 Å (H–Ta, the film's atom first); contacts within 1.17 times their covalent radii and 0.7 Å of both atoms' shortest: H–Ta 6.8 per nm² at 1.96–2.07 Å, Pr–N 6.8 per nm² at 2.56–3.18 Å", "structure": {"cell_A": [[-11.523, 0.0, 0.0], [-5.762, -10.152, 0.0], [0.0, 0.0, 38.4]], "symbols": "Ta N Ta N Ta N Ta N Ta N Ta N Ta N Ta N Ta N Ta N Ta N Ta N Ta N Ta N Ta N Ta N Ta N Ta N Ta N Ta N Ta N Ta N Ta N Ta N Ta N Ta N Ta N Ta N Ta N Ta N Ta N Ta N Ta N Ta N Ta N Ta N Ta N Ta N Ta N Ta N Ta N Ta N Ta N Ta N Ta N Ta N Ta N Ta N Ta N Ta N Ta N Ta N Ta N Ta N Ta N Ta N Ta N Ta N Ta N Ta N Ta N Ta N Ta N Ta N H Pr H H Pr H H Pr H H Pr H H Pr H H Pr H H Pr H H Pr H H Pr H H Pr H H Pr H H Pr H H Pr H H Pr H H Pr H H Pr H H Pr H H Pr H H Pr H H Pr H H Pr H H Pr H H Pr H H Pr H H Pr H H Pr H H Pr H H Pr H H Pr H H Pr H H Pr H H Pr H H Pr H H Pr H H Pr H H Pr H", "substrate_atoms": 128, "positions_from_the_learned_potential_A": [[-11.52, -2.67, 7.42], [-10.08, -4.14, 7.46], [-11.52, -5.07, 8.74], [-10.08, -1.69, 8.77], [-11.52, -2.54, 10.26], [-10.08, -4.23, 10.28], [-11.52, -5.08, 11.71], [-10.08, -1.68, 11.72], [-11.52, -2.54, 13.2], [-10.08, -4.22, 13.19], [-11.52, -5.07, 14.65], [-10.08, -1.7, 14.63], [-11.52, -2.54, 16.17], [-10.07, -4.24, 16.17], [-11.53, -5.23, 17.48], [-10.06, -1.56, 17.46], [-8.64, -2.67, 7.42], [-7.2, -4.14, 7.46], [-8.64, -5.07, 8.74], [-7.2, -1.69, 8.77], [-8.64, -2.54, 10.26], [-7.2, -4.23, 10.28], [-8.64, -5.08, 11.71], [-7.2, -1.68, 11.72], [-8.64, -2.54, 13.2], [-7.2, -4.22, 13.2], [-8.64, -5.07, 14.67], [-7.2, -1.7, 14.64], [-8.63, -2.5, 16.22], [-7.2, -4.24, 16.2], [-8.66, -5.15, 17.6], [-7.2, -1.51, 17.52], [-14.4, -7.74, 7.42], [-12.96, -9.22, 7.46], [-14.4, -10.14, 8.74], [-12.96, -6.77, 8.77], [-14.4, -7.61, 10.26], [-12.96, -9.31, 10.28], [-14.4, -10.15, 11.71], [-12.96, -6.76, 11.72], [-14.4, -7.61, 13.18], [-12.96, -9.29, 13.16], [-8.64, -0.01, 14.6], [-12.97, -6.77, 14.61], [-14.41, -7.62, 16.11], [-12.97, -9.32, 16.04], [-14.4, -10.11, 17.45], [-12.96, -6.77, 17.45], [-5.76, -2.67, 7.42], [-4.32, -4.14, 7.46], [-5.76, -5.07, 8.74], [-4.32, -1.69, 8.77], [-5.76, -2.54, 10.26], [-4.32, -4.23, 10.28], [-5.76, -5.08, 11.71], [-4.32, -1.68, 11.72], [-5.76, -2.54, 13.2], [-4.32, -4.22, 13.2], [-5.76, -5.07, 14.67], [-4.33, -1.7, 14.64], [-5.77, -2.5, 16.22], [-4.33, -4.24, 16.17], [-5.75, -5.15, 17.6], [-4.35, -1.56, 17.46], [-11.52, -7.74, 7.42], [-10.08, -9.22, 7.46], [-11.52, -10.14, 8.74], [-10.08, -6.77, 8.77], [-11.52, -7.61, 10.26], [-10.08, -9.31, 10.28], [-11.52, -10.15, 11.71], [-10.08, -6.76, 11.72], [-11.52, -7.61, 13.18], [-10.08, -9.29, 13.17], [-5.76, -0.01, 14.6], [-10.07, -6.76, 14.62], [-11.52, -7.62, 16.11], [-10.08, -9.31, 16.05], [-11.53, -10.11, 17.45], [-10.07, -6.75, 17.46], [-2.88, -2.67, 7.42], [-12.96, -4.14, 7.46], [-14.4, -5.07, 8.74], [-1.44, -1.69, 8.77], [-2.88, -2.54, 10.26], [-12.96, -4.23, 10.28], [-14.4, -5.08, 11.71], [-1.44, -1.68, 11.72], [-2.88, -2.54, 13.2], [-12.96, -4.22, 13.19], [-2.88, -5.07, 14.65], [-1.44, -1.7, 14.63], [-2.88, -2.54, 16.17], [-12.96, -4.23, 16.12], [-14.4, -5.23, 17.48], [-1.44, -1.64, 17.49], [-8.64, -7.74, 7.42], [-7.2, -9.22, 7.46], [-8.64, -10.14, 8.74], [-7.2, -6.77, 8.77], [-8.64, -7.61, 10.26], [-7.2, -9.31, 10.28], [-8.64, -10.15, 11.71], [-7.2, -6.76, 11.72], [-8.64, -7.6, 13.19], [-7.2, -9.29, 13.18], [-2.88, -0.0, 14.62], [-7.2, -6.76, 14.64], [-8.63, -7.61, 16.16], [-7.2, -9.32, 16.08], [-2.89, -0.11, 17.44], [-7.2, -6.74, 17.56], [-5.76, -7.74, 7.42], [-15.84, -9.22, 7.46], [-17.28, -10.14, 8.74], [-4.32, -6.77, 8.77], [-5.76, -7.61, 10.26], [-15.84, -9.31, 10.28], [-17.28, -10.15, 11.71], [-4.32, -6.76, 11.72], [-5.76, -7.6, 13.19], [-15.85, -9.29, 13.17], [-11.52, -0.0, 14.62], [-4.33, -6.76, 14.62], [-5.77, -7.61, 16.16], [-15.85, -9.31, 16.05], [-11.51, -0.11, 17.44], [-4.34, -6.75, 17.46], [-14.88, -6.98, 30.98], [-11.04, -4.74, 30.01], [-12.96, -5.88, 29.2], [-11.04, -4.74, 27.67], [-12.96, -5.88, 26.77], [-14.88, -7.03, 25.88], [-12.97, -5.92, 24.33], [-14.88, -7.06, 23.42], [-11.05, -4.79, 22.83], [-14.88, -7.12, 20.89], [-12.96, -7.93, 19.66], [-12.98, -4.57, 18.71], [-7.2, -6.98, 30.98], [-3.36, -4.74, 30.01], [-5.28, -5.88, 29.2], [-3.36, -4.74, 27.67], [-5.28, -5.88, 26.77], [-7.2, -7.03, 25.88], [-5.28, -5.92, 24.33], [-7.2, -7.07, 23.41], [-3.36, -4.79, 22.83], [-7.2, -7.18, 20.87], [-5.2, -7.98, 19.59], [-5.42, -5.63, 19.44], [-11.04, -6.98, 30.98], [-7.2, -4.74, 30.01], [-9.12, -5.88, 29.2], [-7.2, -4.74, 27.67], [-9.12, -5.88, 26.77], [-11.04, -7.03, 25.88], [-9.13, -5.92, 24.33], [-11.05, -7.06, 23.42], [-7.21, -4.78, 22.93], [-11.05, -7.12, 20.89], [-9.2, -7.98, 19.59], [-8.99, -5.63, 19.44], [-12.96, -3.59, 30.98], [-9.12, -1.35, 30.01], [-11.04, -2.5, 29.2], [-9.12, -1.36, 27.67], [-11.04, -2.5, 26.77], [-12.96, -3.64, 25.88], [-11.05, -2.44, 24.35], [-12.96, -3.63, 23.55], [-9.16, -1.41, 22.51], [-12.97, -3.58, 21.16], [-11.02, -4.73, 20.46], [-11.1, -2.56, 19.96], [-5.28, -3.59, 30.98], [-1.44, -1.35, 30.01], [-3.36, -2.5, 29.2], [-1.44, -1.36, 27.67], [-3.36, -2.5, 26.77], [-5.28, -3.64, 25.88], [-3.36, -2.44, 24.34], [-5.26, -3.63, 23.56], [-1.44, -1.38, 22.62], [-5.25, -3.65, 21.2], [-3.39, -4.72, 20.46], [-3.32, -2.55, 19.98], [-9.12, -3.59, 30.98], [-5.28, -1.35, 30.01], [-7.2, -2.5, 29.2], [-5.28, -1.36, 27.67], [-7.2, -2.5, 26.77], [-9.12, -3.64, 25.88], [-7.21, -2.45, 24.33], [-9.14, -3.63, 23.56], [-5.26, -1.41, 22.5], [-9.17, -3.64, 21.2], [-7.21, -4.76, 20.58], [-7.21, -2.48, 21.13], [-11.04, -0.21, 30.98], [-12.96, -8.12, 30.01], [-14.88, -9.26, 29.2], [-12.96, -8.12, 27.67], [-14.88, -9.27, 26.77], [-11.04, -0.26, 25.88], [-14.86, -9.3, 24.29], [-11.03, -0.24, 23.4], [-12.96, -8.18, 22.5], [-10.94, -0.19, 20.91], [-9.11, -1.63, 19.94], [-14.73, -9.46, 19.19], [-3.36, -0.21, 30.98], [-5.28, -8.12, 30.01], [-7.2, -9.26, 29.2], [-5.28, -8.12, 27.67], [-7.2, -9.27, 26.77], [-3.36, -0.26, 25.88], [-7.21, -9.29, 24.3], [-3.37, -0.24, 23.4], [-5.27, -8.17, 22.52], [-3.48, -0.19, 20.91], [-1.45, -1.39, 20.17], [-7.21, -9.51, 18.68], [-7.2, -0.21, 30.98], [-9.12, -8.12, 30.01], [-11.04, -9.26, 29.2], [-9.12, -8.12, 27.67], [-11.04, -9.27, 26.77], [-7.2, -0.26, 25.88], [-11.08, -9.3, 24.29], [-7.2, -0.27, 23.33], [-9.14, -8.17, 22.52], [-7.21, -0.17, 20.89], [-5.32, -1.64, 19.93], [-11.19, -9.47, 19.19]], "relaxed_positions_A": [[-11.52, -2.67, 7.42], [-10.08, -4.14, 7.46], [-11.52, -5.07, 8.74], [-10.08, -1.69, 8.77], [-11.52, -2.54, 10.26], [-10.08, -4.23, 10.28], [-11.52, -5.08, 11.71], [-10.08, -1.68, 11.72], [-11.52, -2.54, 13.2], [-10.08, -4.22, 13.19], [-11.52, -5.07, 14.65], [-10.08, -1.7, 14.65], [-11.52, -2.53, 16.17], [-10.08, -4.22, 16.15], [-11.51, -5.21, 17.49], [-10.05, -1.55, 17.46], [-8.64, -2.67, 7.42], [-7.2, -4.14, 7.46], [-8.64, -5.07, 8.74], [-7.2, -1.69, 8.77], [-8.64, -2.54, 10.26], [-7.2, -4.23, 10.28], [-8.64, -5.08, 11.71], [-7.2, -1.68, 11.72], [-8.64, -2.54, 13.2], [-7.2, -4.22, 13.19], [-8.64, -5.07, 14.66], [-7.2, -1.7, 14.65], [-8.64, -2.51, 16.18], [-7.2, -4.22, 16.17], [-8.64, -5.14, 17.6], [-7.2, -1.52, 17.44], [-14.4, -7.74, 7.42], [-12.96, -9.22, 7.46], [-14.4, -10.14, 8.74], [-12.96, -6.77, 8.77], [-14.4, -7.61, 10.26], [-12.96, -9.31, 10.28], [-14.4, -10.15, 11.71], [-12.96, -6.76, 11.72], [-14.41, -7.6, 13.19], [-12.96, -9.29, 13.16], [-8.64, 0.0, 14.62], [-12.96, -6.76, 14.64], [-14.4, -7.62, 16.15], [-12.96, -9.29, 16.05], [-14.37, -10.12, 17.47], [-12.97, -6.76, 17.49], [-5.76, -2.67, 7.42], [-4.32, -4.14, 7.46], [-5.76, -5.07, 8.74], [-4.32, -1.69, 8.77], [-5.76, -2.54, 10.26], [-4.32, -4.23, 10.28], [-5.76, -5.08, 11.71], [-4.32, -1.68, 11.72], [-5.76, -2.54, 13.2], [-4.32, -4.22, 13.19], [-5.76, -5.07, 14.66], [-4.32, -1.7, 14.65], [-5.76, -2.5, 16.18], [-4.32, -4.22, 16.15], [-5.76, -5.14, 17.6], [-4.35, -1.55, 17.45], [-11.52, -7.74, 7.42], [-10.08, -9.22, 7.46], [-11.52, -10.14, 8.74], [-10.08, -6.77, 8.77], [-11.52, -7.61, 10.26], [-10.08, -9.31, 10.28], [-11.52, -10.15, 11.71], [-10.08, -6.76, 11.72], [-11.52, -7.6, 13.19], [-10.08, -9.29, 13.17], [-5.76, 0.0, 14.62], [-10.07, -6.77, 14.65], [-11.53, -7.62, 16.14], [-10.07, -9.28, 16.08], [-11.55, -10.12, 17.47], [-10.09, -6.73, 17.5], [-2.88, -2.67, 7.42], [-12.96, -4.14, 7.46], [-14.4, -5.07, 8.74], [-1.44, -1.69, 8.77], [-2.88, -2.54, 10.26], [-12.96, -4.23, 10.28], [-14.4, -5.08, 11.71], [-1.44, -1.68, 11.72], [-2.88, -2.54, 13.2], [-12.96, -4.23, 13.19], [-2.88, -5.07, 14.65], [-1.44, -1.71, 14.66], [-2.89, -2.53, 16.17], [-12.96, -4.2, 16.12], [-14.41, -5.2, 17.49], [-1.44, -1.62, 17.51], [-8.64, -7.74, 7.42], [-7.2, -9.22, 7.46], [-8.64, -10.14, 8.74], [-7.2, -6.77, 8.77], [-8.64, -7.61, 10.26], [-7.2, -9.31, 10.28], [-8.64, -10.15, 11.71], [-7.2, -6.76, 11.72], [-8.64, -7.6, 13.2], [-7.2, -9.3, 13.18], [-2.88, 0.01, 14.64], [-7.2, -6.76, 14.67], [-8.64, -7.6, 16.18], [-7.2, -9.29, 16.11], [-2.89, -0.09, 17.47], [-7.2, -6.71, 17.55], [-5.76, -7.74, 7.42], [-15.84, -9.22, 7.46], [-17.28, -10.14, 8.74], [-4.32, -6.77, 8.77], [-5.76, -7.61, 10.26], [-15.84, -9.31, 10.28], [-17.28, -10.15, 11.71], [-4.32, -6.76, 11.72], [-5.76, -7.6, 13.2], [-15.85, -9.29, 13.17], [-11.52, 0.01, 14.64], [-4.33, -6.77, 14.65], [-5.76, -7.6, 16.18], [-15.85, -9.29, 16.09], [-11.51, -0.1, 17.47], [-4.31, -6.73, 17.5], [-14.89, -6.96, 30.84], [-11.04, -4.72, 29.87], [-12.97, -5.86, 29.06], [-11.05, -4.72, 27.53], [-12.97, -5.87, 26.62], [-14.89, -7.01, 25.74], [-12.97, -5.91, 24.24], [-14.89, -7.04, 23.34], [-11.04, -4.79, 22.8], [-14.88, -7.11, 20.79], [-12.97, -8.06, 19.69], [-12.97, -4.58, 18.75], [-7.21, -6.96, 30.84], [-3.36, -4.72, 29.87], [-5.28, -5.86, 29.06], [-3.36, -4.72, 27.53], [-5.28, -5.87, 26.62], [-7.2, -7.01, 25.74], [-5.28, -5.9, 24.24], [-7.21, -7.06, 23.34], [-3.38, -4.78, 22.8], [-7.21, -7.19, 20.83], [-5.21, -7.97, 19.66], [-5.4, -5.63, 19.47], [-11.05, -6.96, 30.84], [-7.2, -4.72, 29.87], [-9.13, -5.86, 29.06], [-7.2, -4.72, 27.53], [-9.12, -5.87, 26.62], [-11.05, -7.01, 25.74], [-9.13, -5.9, 24.24], [-11.04, -7.04, 23.34], [-7.21, -4.75, 22.88], [-11.06, -7.11, 20.8], [-9.22, -7.97, 19.66], [-9.01, -5.63, 19.47], [-12.97, -3.58, 30.84], [-9.12, -1.34, 29.87], [-11.05, -2.48, 29.06], [-9.12, -1.34, 27.53], [-11.05, -2.48, 26.62], [-12.97, -3.63, 25.74], [-11.06, -2.45, 24.26], [-12.97, -3.62, 23.47], [-9.13, -1.38, 22.51], [-12.97, -3.62, 21.13], [-11.04, -4.7, 20.49], [-11.11, -2.6, 19.85], [-5.28, -3.58, 30.84], [-1.44, -1.34, 29.87], [-3.36, -2.48, 29.06], [-1.44, -1.34, 27.53], [-3.36, -2.48, 26.62], [-5.28, -3.63, 25.74], [-3.36, -2.45, 24.26], [-5.26, -3.61, 23.49], [-1.44, -1.37, 22.59], [-5.26, -3.68, 21.12], [-3.38, -4.7, 20.49], [-3.31, -2.6, 19.86], [-9.13, -3.58, 30.84], [-5.28, -1.34, 29.87], [-7.21, -2.48, 29.06], [-5.28, -1.34, 27.53], [-7.2, -2.48, 26.62], [-9.12, -3.63, 25.74], [-7.21, -2.45, 24.24], [-9.15, -3.62, 23.49], [-5.28, -1.38, 22.51], [-9.16, -3.67, 21.12], [-7.21, -4.8, 20.53], [-7.21, -2.48, 20.98], [-11.05, -0.2, 30.84], [-12.97, -8.11, 29.87], [-14.89, -9.25, 29.06], [-12.97, -8.11, 27.53], [-14.89, -9.25, 26.62], [-11.05, -0.24, 25.74], [-14.87, -9.27, 24.19], [-11.03, -0.24, 23.36], [-12.97, -8.17, 22.46], [-11.0, -0.16, 20.88], [-9.18, -1.57, 20.04], [-14.87, -9.43, 19.23], [-3.36, -0.2, 30.84], [-5.28, -8.11, 29.87], [-7.21, -9.25, 29.06], [-5.28, -8.11, 27.53], [-7.2, -9.25, 26.62], [-3.36, -0.24, 25.74], [-7.21, -9.28, 24.2], [-3.38, -0.24, 23.36], [-5.28, -8.18, 22.46], [-3.42, -0.16, 20.88], [-1.44, -1.47, 20.2], [-7.2, -9.56, 18.77], [-7.21, -0.2, 30.84], [-9.12, -8.11, 29.87], [-11.05, -9.25, 29.06], [-9.12, -8.11, 27.53], [-11.05, -9.25, 26.62], [-7.2, -0.24, 25.74], [-11.07, -9.27, 24.19], [-7.21, -0.25, 23.32], [-9.13, -8.18, 22.46], [-7.21, -0.12, 20.88], [-5.24, -1.58, 20.03], [-11.07, -9.44, 19.24]], "largest_force_eV_per_A": 0.055}, "notes_on_the_results": {"warnings": ["The joined cell has rearranged, moving an atom of H in PrH₂ by 1.7 Å, and another search could end elsewhere."]}, "run_times": ["structure search with the learned potential PET-MAD and D3 (236 atoms): 316 s on 16 vCPUs (Intel Xeon).", "r²SCAN+rVV10 relaxation of a slab in our DFT code, 3 runs (108 to 236 atoms): 54 to 723 s each on 16 vCPUs (AMD EPYC, Intel Xeon).", "r²SCAN+rVV10 single point of a slab in our DFT code (236 atoms): 369 s on 60 vCPUs (Intel Xeon).", "r²SCAN+rVV10 single point of a slab in our DFT code, 2 runs (108 to 128 atoms): 74 to 129 s each on 16 vCPUs (AMD EPYC)."]}